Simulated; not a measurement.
{"formula": "RbF", "space_group": "Fm-3m", "property": "Seebeck coefficient against doping and temperature", "of": {"carriers": "holes"}, "method": {"name": "Boltzmann equation at a constant relaxation time, on HSE06's bands with spin–orbit coupling, as our own script fitted them to its levels and r²SCAN's", "program": "The DFT code and BoltzTraP2 26.3.1", "known_error": "In our only tests with gaps over 1 eV in r²SCAN, on three oxides and TiCoSb, whose gaps reach 2.2 eV, it fell short of all 14 measured coefficients, typically by a third."}, "notes": ["BoltzTraP2 interpolated the bands from 177 k-points that symmetry leaves distinct, and misses further points near the edges by about 1 meV.", "Each mass is that of one parabolic band with as many holes and the same conductivity or Seebeck coefficient.", "While one sign of carrier conducts, the coefficient depends on how the relaxation time changes with energy, and not on its length. The second set of values has scattering in proportion to the density of states, which in doped crystals missed measurements by more, nearly always falling short, and sometimes had the wrong sign.", "Doping only moves the Fermi level in the static crystal's bands, which is crude at 10²¹ per cm³. Phonon drag and polarons are left out, and whether the crystal can be so doped or so heated isn't calculated.", "The remaining notes are on the crystal's structure and ground state.", "The gap of a halide in r²SCAN is typically 25 to 35% too narrow, by our tests."], "caution": "Some of these results are doubtful; see the notes after them.", "structure": {"cell": {"a": 5.635}, "sites": [["Rb", "4a", 0, 0, 0], ["F", "4b", 0.5, 0.5, 0.5]], "relaxed_in": "r²SCAN", "starting_structure": "a measured one from the Crystallography Open Database"}, "values": {"net_doping_per_cm3": [1e+18, 1e+19, 1e+20, 1e+21], "seebeck_coefficient_microvolt_per_K": {"300 K": [883, 685, 487, 295], "600 K": [963, 764, 566, 368], "900 K": [988, 789, 591, 392]}, "seebeck_coefficient_with_scattering_by_density_of_states_microvolt_per_K": {"300 K": [792, 594, 397, 212], "600 K": [927, 728, 530, 336], "900 K": [977, 779, 581, 383]}, "conductivity_over_relaxation_time_1e18_per_ohm_m_s": {"300 K": [0.008, 0.08, 0.79, 7.8], "600 K": [0.0068, 0.068, 0.68, 6.8], "900 K": [0.006, 0.06, 0.6, 6.0]}, "fermi_level_below_the_valence_band_top_eV": {"300 K": [-0.19, -0.13, -0.07, -0.01], "600 K": [-0.45, -0.33, -0.22, -0.09], "900 K": [-0.73, -0.55, -0.37, -0.19]}, "conductivity_mass_in_electron_masses": {"300 K": [3.5, 3.5, 3.6, 3.6], "600 K": [4.1, 4.1, 4.1, 4.2], "900 K": [4.7, 4.7, 4.7, 4.7]}, "seebeck_mass_in_electron_masses": {"300 K": [20, 20, 21, 21], "600 K": [19, 19, 19, 19], "900 K": [15, 15, 15, 15]}, "highest_power_factor_over_relaxation_time_1e10_W_per_m_K2_s": {"300 K": 68, "600 K": 92, "900 K": 93}, "doping_at_that_power_factor_per_cm3": {"300 K": 1e+21, "600 K": 1e+21, "900 K": 1e+21}, "seebeck_coefficient_at_that_power_factor_microvolt_per_K": {"300 K": 295, "600 K": 368, "900 K": 392}, "gap_of_these_bands_eV": 7.64}, "ground_state": {"method": "r²SCAN", "program": "dft", "energy_above_hull_meV_per_atom": 0, "magnetic_order": "none"}, "notes_on_the_results": {"notes": ["The bands are r²SCAN's, corrected by a fit to HSE06's own levels at 58 k-points. Near the edges the fit misses a point that is left out of it by about 1 meV, on average.", "The bands have a gap of 7.64 eV, against a gap of 6.37 eV in r²SCAN with spin–orbit coupling.", "Within 0.3 eV of their top, the valence bands have maxima at X (3 valleys), at X (3 valleys, 0.02 eV lower), at Γ (one valley, 0.11 eV lower), at X (3 valleys, 0.11 eV lower) and further off at other points. Valleys with a barrier of under 15 meV between them count as one.", "The highest power factor is sought among the dopings of 10¹⁷ to 10²¹ per cm³ that give the coefficient the carriers' own sign, and leave the Fermi level within 0.5 eV of the gap. At 300, 600 and 900 K it is still rising at one of those limits."]}, "run_times": {"this_property": ["r²SCAN+SOC single point with band energies, 5 runs (2 atoms, 6×6×6 k-mesh): from 4 s (bands at 8 k-points) to 8 s (bands at 166 k-points) on 4 vCPUs, summing to 27 s.", "Gaussian-process model of a hybrid's correction to the bands, 3 runs: 1 to 2 s each on 4 vCPUs (AMD EPYC), summing to 4 s.", "HSE06+SOC single point with band energies, 2 runs (2 atoms, 5×5×5 k-mesh, light settings): 8 s (bands at 20 k-points) and 9 s (bands at 28 k-points) on 16 vCPUs (AMD EPYC).", "BoltzTraP2, band interpolation and Boltzmann transport (2 atoms, 4 bands, 177 irreducible k-points): 8 s on 4 vCPUs (AMD EPYC).", "BoltzTraP2, band interpolation and search for valleys (2 atoms, 4 bands, 177 irreducible k-points): 5 s on 4 vCPUs (AMD EPYC).", "Together these used 7.5 vCPU-minutes."]}}